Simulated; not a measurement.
{"formula": "LaInO3", "space_group": "Imma", "property": "orbital make-up of the electronic states", "method": {"name": "r²SCAN, with Löwdin's projections of the states", "program": "our DFT code", "known_error": "In our tests on 61 crystals, our DFT code and VASP agreed within 0.05 eV on a centre and 1 point on a share nine times in ten, but another choice of orbitals often changes a share by 10 to 60% of itself, and typically moves a centre by 0.1 eV, or by 0.3 for an early metal's d and 0.7 for a metal's p."}, "notes": ["Our DFT code projects the states on free atoms' orbitals, made orthogonal by Löwdin's method, and our own script averages over energy, so counts and shares are approximate.", "A shell's centre is the mean energy of the middle 80% of its filled states, over all its element's atoms, and its marks are the means around their 10% and 90% points. Its count includes its share of the bonds, so a formally empty shell has one too.", "What a shell has below the lowest energy that is counted, as in the 2s bands of N, O and F, is left out, so its count can be short.", "Energies are from the valence-band top, and states are counted down to −12 eV, or −17 for In 5s. A shell may have gaps between its marks, so its centre is a mean and needn't be a level. Weight in a distant band can pull a mark far out, and the centre too.", "The shares of the highest filled and the lowest empty state are means over any states that are degenerate with them. Those within 0.3 eV can differ, since a flatter band nearby can outweigh that state.", "The d shell of La is wide enough to take in part of the neighbours' states, so its weight in the filled states can be too high.", "The f shell of La is empty in the free atom, so its count is mixed in from other states, and its weight in the filled states depends much on the projection.", "r²SCAN puts the empty f levels of La too low, so their share of the lowest empty states can be too high.", "These states are calculated without spin–orbit coupling, which would split In 5p.", "The remaining notes are on the crystal's structure and ground state.", "The gap in r²SCAN is typically 20 to 30% too narrow, by our tests."], "caution": "Some of these results are doubtful; see the notes after them.", "values": {"filled_shells": {"La 5d": {"electrons_per_atom": 1.2, "centre_eV": -2.23, "lower_mark_eV": -4.3, "upper_mark_eV": -0.9}, "La 4f": {"electrons_per_atom": 0.2, "centre_eV": -1.5, "lower_mark_eV": -3.4, "upper_mark_eV": -0.6}, "In 5s": {"electrons_per_atom": 0.5, "centre_eV": -4.89, "lower_mark_eV": -6.6, "upper_mark_eV": -2.7}, "In 5p": {"electrons_per_atom": 0.7, "centre_eV": -2.85, "lower_mark_eV": -4.3, "upper_mark_eV": -1.4}, "O 2p": {"electrons_per_atom": 4.9, "centre_eV": -1.7, "lower_mark_eV": -3.9, "upper_mark_eV": -0.5}}, "shares_within_0.3_eV_of_the_valence_band_top_percent": {"O 2p": 91, "La 5d": 2, "La 4f": 1, "the rest": 6}, "shares_within_0.3_eV_of_the_conduction_band_bottom_percent": {"In 5s": 36, "O 2p": 13, "La 5d": 4, "La 4f": 3, "In 5p": 1, "the rest": 44}, "shares_of_the_highest_filled_state_percent": {"O 2p": 94, "the rest": 6}, "shares_of_the_lowest_empty_state_percent": {"In 5s": 36, "O 2p": 11, "La 5d": 3, "La 4f": 2, "the rest": 48}}, "structure": {"cell": {"a": 5.817, "b": 8.357, "c": 5.814}, "sites": [["La", "4e", 0, 0.25, 0.4788], ["In", "4a", 0, 0, 0], ["O", "4e", 0, 0.25, 0.8807], ["O", "8g", 0.25, 0.0697, 0.25]], "relaxed_in": "r²SCAN", "starting_structure": "a calculated one from the Alexandria database"}, "ground_state": {"method": "r²SCAN", "program": "our DFT code", "energy_above_hull_meV_per_atom": 31, "magnetic_order": "none"}, "notes_on_the_results": {"notes": ["The rest of the states lies in shells that aren't named, such as most elements' outer s, or in no orbital, as between the atoms. At the conduction-band bottom it is so large that the named shells are a poor description. Most metals' empty p shells aren't projected on, so their neighbours' counts and shares take in part of that weight.", "The remaining notes are on the crystal's structure and ground state.", "The crystal lies 31 meV per atom above another structure of this formula, a measured one (COD 2013696) in space group Pnma."]}, "run_times": {"this_property": ["Our DFT code, r²SCAN single point with density of states (10 atoms, 6×6×6 k-mesh, 13×13×13 k-mesh for the density of states): 23 s on 16 vCPUs (AMD EPYC)."]}}